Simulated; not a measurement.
{"what": "The passage of one Y atom through graphene with a six-atom hole (one ring).", "series": ["Metals through graphene with a six-atom hole (one ring) (the metal changes)", "Y through openings in graphene (the opening changes)", "Y through sheets with a six-atom hole (one ring) (the sheet changes)"], "method": "Plane-wave PAW DFT in our DFT code, with a smooth cutoff about 390 eV, Gaussian smearing of 0.05 eV, a dipole correction and a search for lower electronic states at each minimum and top. Structures, and every value that names no other method, are from r²SCAN+rVV10 on a shifted 2×2 k-mesh, at its own lattice constant. The values of HSE06+rVV10, rev-vdW-DF2, RPBE are single points at those structures, and not their own minima or saddles. HSE06's rVV10 has our DFT code's own fitted damping. RPBE has no dispersion. Each value under energies includes the change that r²SCAN+rVV10 gave on a shifted 4×4 k-mesh. The periodic cell is neutral, with one guest, and the sheet free-standing, with no substrate, metal film or field. Energies are static, with no zero-point or thermal terms, and with collinear spin and no spin–orbit coupling.", "search": "The learned potential PET-MAD-S 1.6 proposed the structures: it dropped the atom on up to ten spots of each face (or of one, where they're alike) and put it at 16 random places in the sheet, all within 3.4 Å of the defect's middle. The minima and tops given here were then relaxed in r²SCAN+rVV10, with every atom free and the cell fixed, the tops by a climbing elastic band. The atom was also dropped into the widest channel in r²SCAN+rVV10 itself. The path is the lowest over all those hops, which may be joined through copies by symmetry. Hops that looked far lower than the highest weren't climbed. No path was tried on which the atom stays behind in place of one of the sheet's, so a lower route may exist.", "lab_check": "The barriers are unchecked, as we found no measured one for a metal's passage through a known opening. Against related measurements, mostly on supported sheets or bulk crystals, r²SCAN+rVV10 missed two of our marks. Taking a top under the free atom's energy plus 0.3 eV as passable, it gave 4 of 5 reported outcomes (3 of them inferred with DFT's help), but not the only one that was blocked, Au at bilayer silica. For K on graphene it gave a binding 46% (0.46 eV) stronger, and a height just over 7% lower, than those on graphite, against marks of 25% and 7%. It met our marks on 6 bond lengths in graphene's holes (1.2% off on average; 4 are EXAFS fits of N-doped carbon powders) and on adatoms' sites and magnetism (5 of 6 right, but not Co's site).", "known_errors": "The search can miss a lower path or minimum. A second one, with other random starts and twice the effort, moved 5 of 58 random cases' barriers by over 0.1 eV: one down by 0.4 eV (53%), and four up by 8 to 14%. Another learned potential led DFT to a barrier over 0.1 eV lower in 2 of 27 (by 4 to 5%), and to such a deeper minimum in 1 of 28 (by 7% of its binding). Cells about twice as large moved 10 barriers by 0.05 eV on average (1.5% of their mean, but 45% of the smallest), and their binding energies by up to 7%, though the cases that depend most on the k-mesh weren't among them. In 4 cases VASP, on the same structures, differed by up to 0.02 eV in the barrier (at most 8%) and up to 0.13 eV in the binding energy (29% of that one).", "definitions": "A minimum counts if the guest has pulled none of the sheet's atoms from its place and lies within 4.2 Å of the defect's axis, or else only where no other was found. A landing is the lowest such one that an atom dropped from that side relaxed into, which can lie within the sheet, or at which the proposed paths stopped at over 0.5 Å from the middle on that side, if the way from there has the same top. A barrier is the path's top over that landing, so it leaves out the energy to get away again afterwards. The binding energy is the free atom's and the empty sheet's, less that of the deepest minimum that counts, which needn't lie on the path. A height is over the sheet's middle plane, as that lies about the atom. The solid metal is hcp Y.", "empty_sheet": {"cell": "C66", "unstrained_lattice_constant_A": 2.455, "faces_are_alike": true, "widest_straight_channel_radius_to_the_nuclei_A": 2.92, "buckling_A": 0.0, "cell_moment_muB": {"r²SCAN+rVV10": 0.0, "HSE06+rVV10": 0.0, "rev-vdW-DF2": 0.0, "RPBE": 0.0}, "work_function_of_the_upper_face_eV": 4.36, "about": "This is the lowest form that was found from starts near the plain cut. One whose atoms have hopped to other sites could be lower.", "largest_move_as_the_opening_relaxed_A": 0.09}, "free_atom_moment_muB": {"r²SCAN+rVV10": 1.0, "HSE06+rVV10": 1.0, "rev-vdW-DF2": 1.0, "RPBE": 1.0}, "outcome": "From above the atom relaxes as far as it does from below, so no barrier was found on the way in. What holds it back is the depth of its minimum. In r²SCAN+rVV10 the opening holds the atom 8.3 eV more tightly than the perfect sheet does, so getting away costs more than passing.", "energies": {"barrier_from_above_eV": {"r²SCAN+rVV10": 0.0}, "binding_energy_eV": {"r²SCAN+rVV10": 10.0, "HSE06+rVV10": 9.98, "rev-vdW-DF2": 10.98, "RPBE": 10.28}, "deepest_minimum_over_the_solid_metal_eV": {"r²SCAN+rVV10": -5.67}, "deepest_minimum_over_an_adatom_on_the_perfect_sheet_eV": {"r²SCAN+rVV10": -8.26, "HSE06+rVV10": -8.29, "rev-vdW-DF2": -9.28, "RPBE": -9.33}}, "agreement": {"binding_energy": "The 4 functionals span 1.00 eV (10% of r²SCAN+rVV10's value), and agree on the sign."}, "landing_from_above": {"height_A": -0.0, "nearest_neighbours_A": {"C": [2.78, 2.78, 2.78, 2.78, 2.78, 2.78]}, "guest_hirshfeld_moment_muB": 0.0, "guest_bader_charge_e": 2.08, "largest_move_of_a_sheet_atom_A": 0.14, "cell_moment_muB": {"r²SCAN+rVV10": 0.0, "HSE06+rVV10": 0.0, "rev-vdW-DF2": 0.0, "RPBE": 0.0}, "work_function_of_the_upper_face_eV": 4.78}, "structures": {"about": "Cartesian positions in Å, from r²SCAN+rVV10, of the guest and of 24 of the sheet's atoms about its way.", "cell": [[14.728, 0.0, 0.0], [-7.364, 12.755, 0.0], [0.0, 0.0, 14.0]], "empty": ["C -1.22 3.55 0.00", "C 0.00 2.92 0.00", "C -1.23 4.97 0.00", "C 2.46 -2.83 0.00", "C 2.53 -1.46 0.00", "C 2.53 1.46 0.00", "C 3.68 0.71 0.00", "C 1.22 3.55 0.00", "C 2.46 2.83 0.00", "C 3.68 -0.71 0.00", "C 4.92 -1.42 0.00", "C 4.92 1.42 0.00", "C -4.92 -1.42 0.00", "C -4.92 1.42 0.00", "C -3.68 0.71 0.00", "C -2.46 -2.83 0.00", "C -1.22 -3.55 0.00", "C -3.68 -0.71 0.00", "C -2.53 -1.46 0.00", "C -2.53 1.46 0.00", "C -3.69 3.55 0.00", "C -2.46 2.83 0.00", "C 0.00 -2.92 0.00", "C 1.22 -3.55 0.00"], "landing_from_above": ["Y 0.00 0.00 0.00", "C -1.20 3.52 0.00", "C 0.00 2.78 0.01", "C -1.22 4.94 0.01", "C 2.44 -2.80 0.00", "C 2.41 -1.39 0.00", "C 2.41 1.39 0.00", "C 3.65 0.72 -0.01", "C 1.20 3.52 0.01", "C 2.44 2.80 0.00", "C 3.64 -0.71 -0.01", "C 4.89 -1.42 -0.01", "C 4.89 1.42 -0.01", "C -4.89 -1.42 0.00", "C -4.89 1.42 -0.01", "C -3.64 0.71 -0.01", "C -2.44 -2.80 0.01", "C -1.20 -3.52 0.01", "C -3.65 -0.72 0.00", "C -2.41 -1.39 0.00", "C -2.41 1.39 0.00", "C -3.67 3.53 0.00", "C -2.44 2.80 0.00", "C 0.00 -2.78 0.00", "C 1.20 -3.52 0.00"]}, "run_times": ["relaxation with r²SCAN+rVV10 in our DFT code (2 atoms): 4 s on 8 vCPUs (AMD EPYC).", "starting structures, relaxed by the learned potential PET-MAD-S 1.6 (66 atoms): 50 s on 4 vCPUs (AMD EPYC).", "r²SCAN+rVV10 relaxations in our DFT code, with searches for lower electronic states, 21 runs (66 to 67 atoms): 106 to 318 s each on 16 vCPUs (AMD EPYC).", "a search for resting places and paths, by the learned potential PET-MAD-S 1.6 (67 atoms): 174 s on 8 vCPUs (AMD EPYC).", "single points in our DFT code, with searches for lower electronic states, by r²SCAN+rVV10, rev-vdW-DF2, RPBE, 3 runs (1 to 67 atoms): 76 to 415 s each on 16 vCPUs (AMD EPYC).", "HSE06+rVV10 single point in our DFT code, started from r²SCAN+rVV10's, with searches for lower electronic states, 3 runs (1 to 67 atoms): 22 to 52 s each on one H200.", "r²SCAN+rVV10 relaxation of the solid metal in our DFT code (2 atoms): 37 s on 8 vCPUs (AMD EPYC)."]}